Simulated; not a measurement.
{"formula": "Na2Zn3(SeO3)4·2H2O", "space_group": "C2/c", "property": "orbital make-up of the electronic states", "method": {"name": "r²SCAN+rVV10, with Löwdin's projections of the states", "program": "our DFT code", "known_error": "In our tests on 61 crystals, our DFT code and VASP agreed within 0.05 eV on a centre and 1 point on a share nine times in ten, but another choice of orbitals often changes a share by 10 to 60% of itself, and typically moves a centre by 0.1 eV, or by 0.3 for an early metal's d and 0.7 for a metal's p."}, "notes": ["Our DFT code projects the states on free atoms' orbitals, made orthogonal by Löwdin's method, and our own script averages over energy, so counts and shares are approximate.", "A shell's centre is the mean energy of the middle 80% of its filled states, over all its element's atoms, and its marks are the means around their 10% and 90% points. Its count includes its share of the bonds, so a formally empty shell has one too.", "What a shell has below the lowest energy that is counted, as in the 2s bands of N, O and F, is left out, so its count can be short.", "In our tests against measurement (in arXiv:1505.05245 and arXiv:2007.11150), r²SCAN put the d states of Zn and Cd 1.6 to 3.2 eV too high.", "Energies are from the valence-band top, and states are counted down to −12 eV, or −17 for Zn 3d. A shell may have gaps between its marks, so its centre is a mean and needn't be a level. Weight in a distant band can pull a mark far out, and the centre too.", "The shares of the highest filled and the lowest empty state are means over any states that are degenerate with them. Those within 0.3 eV can differ, since a flatter band nearby can outweigh that state.", "The rest of the states lies in shells that aren't named, such as most elements' outer s, or in no orbital, as between the atoms. Most metals' empty p shells aren't projected on, so their neighbours' counts and shares take in part of that weight.", "These states are calculated without spin–orbit coupling, which would split Se 4p.", "The remaining notes are on the crystal's structure and ground state.", "The gap in r²SCAN+rVV10 is typically 20 to 30% too narrow, by our tests."], "values": {"filled_shells": {"Zn 3d": {"electrons_per_atom": 9.9, "centre_eV": -4.26, "lower_mark_eV": -5.7, "upper_mark_eV": -2.4}, "H 1s": {"electrons_per_atom": 0.4, "centre_eV": -6.64, "lower_mark_eV": -7.1, "upper_mark_eV": -3.9}, "Se 4p": {"electrons_per_atom": 2.1, "centre_eV": -4.79, "lower_mark_eV": -6.7, "upper_mark_eV": -1.5}, "O 2p": {"electrons_per_atom": 5.0, "centre_eV": -2.87, "lower_mark_eV": -6.4, "upper_mark_eV": -0.7}}, "shares_within_0.3_eV_of_the_valence_band_top_percent": {"O 2p": 74, "Zn 3d": 9, "Se 4p": 8, "the rest": 9}, "shares_within_0.3_eV_of_the_conduction_band_bottom_percent": {"Se 4p": 49, "O 2p": 27, "H 1s": 1, "the rest": 23}, "shares_of_the_highest_filled_state_percent": {"O 2p": 76, "Zn 3d": 10, "Se 4p": 7, "the rest": 8}, "shares_of_the_lowest_empty_state_percent": {"Se 4p": 44, "O 2p": 27, "H 1s": 2, "the rest": 27}}, "structure": {"cell": {"a": 14.534, "b": 6.475, "c": 14.815, "beta": 102.2}, "sites": [["Na", "8f", 0.1165, 0.1516, 0.4764], ["Zn", "4e", 0, 0.1553, 0.25], ["Zn", "8f", 0.0126, 0.342, 0.8806], ["H", "8f", 0.2015, 0.5007, 0.8827], ["H", "8f", 0.2307, 0.2715, 0.3824], ["Se", "8f", 0.1108, 0.3158, 0.0993], ["Se", "8f", 0.1561, 0.1363, 0.7604], ["O", "8f", 0.0085, 0.3436, 0.1438], ["O", "8f", 0.0581, 0.0913, 0.6746], ["O", "8f", 0.0689, 0.1976, -0.0029], ["O", "8f", 0.1141, 0.4329, 0.5735], ["O", "8f", 0.1195, 0.3419, 0.8151], ["O", "8f", 0.1384, 0.074, 0.3228], ["O", "8f", 0.2565, 0.1029, 0.5812]], "relaxed_in": "r²SCAN+rVV10", "starting_structure": "a calculated one from the Materials Project"}, "ground_state": {"method": "r²SCAN+rVV10", "program": "our DFT code", "energy_above_hull_meV_per_atom": 7, "magnetic_order": "none"}, "run_times": {"this_property": ["Our DFT code, r²SCAN+rVV10 single point with density of states (54 atoms, 75 k-points, 400-point k-mesh for the density of states): 3.3 min on 16 vCPUs (AMD EPYC)."]}}